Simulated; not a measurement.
{"formula": "Ba3CaSn2O9", "space_group": "P-3m1", "property": "relaxed structure and formation energy", "method": {"name": "r²SCAN", "program": "dft", "known_error": "On oxides and halides in our tests, it missed measured formation enthalpies by 0.07 eV per atom and volumes by 1% on average. Its competing phases and elements may have used any of our builds. Put on one zero, their energies agreed within 0.13 meV per atom in nine of ten, but about one magnetic run in fifty ended in another state."}, "notes": ["A learned potential took the relaxation's first steps, and DFT finished it. No distortion of lower symmetry was looked for, except any that an order of spins or orbitals brings, so the crystal may be unstable against one.", "The values with spin–orbit coupling rest on a further run, with no atom moved and the spins started along c. All the others leave it out.", "The hull is built from a list of measured and predicted phases of these elements, in the same method. Most of those were relaxed by a learned potential and then loosely by DFT, which in a few left the potential's cell as it was.", "The states at the Fermi level are averaged over about 0.1 eV.", "A label such as Ba1 counts that element's sites, in the structure's order.", "The formation energy is relative to bcc Ba, fcc Ca, grey Sn and O₂ molecules.", "Our list of phases has no other structure of this formula, so none was compared.", "r²SCAN can give a metal moments that are too large, or that the real one lacks, and can choose the wrong order."], "caution": "Some of these results are doubtful; see the notes after them.", "structure": {"cell": {"a": 5.927, "c": 7.493}, "sites": [["Ba", "1a", 0, 0, 0], ["Ba", "2d", "1/3", "2/3", 0.3359], ["Ca", "1b", 0, 0, 0.5], ["Sn", "2d", "1/3", "2/3", 0.8449], ["O", "3e", 0.5, 0, 0], ["O", "6i", 0.1749, 0.8251, 0.6812]], "relaxed_in": "r²SCAN", "before_relaxation": {"source": "a calculated one from the Alexandria database", "space_group": "P-3m1", "cell": {"a": 6.036, "c": 7.514}, "sites": [["Ba", "1a", 0, 0, 0], ["Ba", "2d", "1/3", "2/3", 0.3375], ["Ca", "1b", 0, 0, 0.5], ["Sn", "2d", "1/3", "2/3", 0.8415], ["O", "3e", 0.5, 0, 0], ["O", "6i", 0.1744, 0.8256, 0.6804]]}}, "values": {"formation_energy_eV_per_atom": -2.374, "energy_above_hull_meV_per_atom": 115, "cohesive_energy_eV_per_atom": 5.06, "band_gap_eV": 0.0, "states_at_fermi_level_per_eV_per_atom": 0.44, "unenhanced_sommerfeld_coefficient_mJ_per_K2_per_mol_of_atoms": 1.05, "density_g_per_cm3": 6.07, "volume_Å3_per_atom": 15.2, "magnetic_order": "ferromagnetic", "kind_of_order_is_decided_in_this_method": false, "net_moment_μB_per_formula_unit": 2.0, "formation_energy_with_spin_orbit_eV_per_atom": -2.371, "band_gap_with_spin_orbit_eV": 0.0, "states_at_fermi_level_with_spin_orbit_per_eV_per_atom": 0.44, "dimensions_of_bonding": 3, "is_polar": false, "nearest_neighbours_Å": {"Sn–O": 2.04, "Ca–O": 2.25, "Ba–O": 2.96}, "neighbours": {"Ba1": "12 O (6 at 2.96 and 6 at 2.99 Å) [BaO₁₂ cuboctahedron]", "Ba2": "12 O (6 at 2.97, 3 at 3.04 and 3 at 3.06 Å) [BaO₁₂ cuboctahedron]", "Ca": "6 O at 2.25 Å [CaO₆ octahedron]", "Sn": "6 O (3 at 2.04 and 3 at 2.07 Å) [SnO₆ octahedron]", "O1": "2 Sn at 2.07 Å (180° apart) and 4 Ba (2 at 2.96 and 2 at 3.04 Å)", "O2": "1 Sn at 2.04 Å, 1 Ca at 2.25 Å and 4 Ba (2 at 2.97, 1 at 2.99 and 1 at 3.06 Å)"}, "shortest_distances_of_other_pairs_Å": {"Ba–Sn": 3.61, "Ba–Ca": 3.64}, "lowest_mixture_of_other_formulas": [{"formula": "BaSnO3", "space_group": "Pm-3m", "share_of_atoms": 0.667, "formation_energy_eV_per_atom": -2.463, "structure_is_from": "the Materials Project"}, {"formula": "BaO2", "space_group": "I4/mmm", "share_of_atoms": 0.2, "formation_energy_eV_per_atom": -2.087, "structure_is_from": "the Materials Project"}, {"formula": "CaO", "space_group": "Fm-3m", "share_of_atoms": 0.133, "formation_energy_eV_per_atom": -3.219, "structure_is_from": "the Materials Project"}], "energy_above_that_mixture_meV_per_atom": 115}, "notes_on_the_results": {"notes": ["Through its 12 O, Ba1 shares faces with 6 Ba, 2 Ca and 6 Sn, and corners with 12 Ba. Through its 12 O, Ba2 shares faces with 6 Ba, 3 Ca and 5 Sn, and corners with 12 Ba. Through its 6 O, Ca shares faces with 8 Ba, and corners with 6 Sn. Through its 6 O, Sn shares faces with 8 Ba, and corners with 3 Ca and 3 Sn (Sn–O–Sn 180°).", "The magnetic order is undecided, since the lowest states are too close to rank with confidence.", "Its Fermi level lies about 0.3 eV below a gap of about 3.3 eV, with 2 holes between them for every 15 atoms. The crystal's carriers and moments are those of holes in its anions' p bands. A functional without exact exchange spreads such holes too far, and so can a hybrid on the same symmetric structure. A real crystal would probably trap them, on single anions or in bonds between two, and not be a magnetic metal."]}, "run_times": {"relaxation_and_ground_state": ["The learned potential PET-MAD, first guess at the structure, which DFT may not use (15 atoms): 12 s on 4 vCPUs (Intel Xeon).", "r²SCAN single point, 4 runs (15 atoms): from 13 s (48 k-points, spin-polarised) to 23 s (144 k-points, spin-polarised, light settings) on 4 vCPUs (AMD EPYC), summing to 62 s.", "r²SCAN single point, 14 runs (spin-polarised): from 9 s (30 atoms, 72 k-points, light settings) to 35 s (15 atoms, 144 k-points, light settings) on 16 vCPUs (AMD EPYC), summing to 4.5 min.", "r²SCAN relaxation, 2 runs (spin-polarised): 20 s (15 atoms, 240 k-points, 8 steps) and 35 s (30 atoms, 243 k-points, 5 steps) on 16 vCPUs (AMD EPYC).", "r²SCAN single point with band energies, 2 runs (15 atoms, 486 k-points, spin-polarised): 10 s (bands at 19 k-points) and 28 s (bands at 117 k-points) on 16 vCPUs (AMD EPYC).", "r²SCAN single point with density of states (15 atoms, 100 k-points, 800-point k-mesh for the density of states, spin-polarised): 15 s on 16 vCPUs (AMD EPYC).", "r²SCAN+SOC single point with density of states (15 atoms, 100 k-points, 800-point k-mesh for the density of states): 35 s on 16 vCPUs (AMD EPYC).", "Together these used 1.9 vCPU-hours."]}}